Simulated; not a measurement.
{"formula": "CuNi2F6", "space_group": "C2/m", "property": "band gap", "method": {"name": "HSE06, without phonons or spin–orbit coupling", "program": "dft", "known_error": "In our tests on 44 magnetic insulators of 3d metals, HSE06 missed the measured gap, mostly an edge of absorption, by 0.7 eV on average, and was usually too wide."}, "notes": ["The least direct gap is taken within one spin.", "Excitations within a partly filled d shell can absorb light far below this gap.", "Coordinates of k are in the reciprocal axes of the conventional cell.", "The remaining notes are on the crystal's structure and ground state.", "r²SCAN+U can choose the wrong magnetic order, or give one to a crystal that really has none."], "caution": "The crystal's structure or ground state is in some doubt; see the notes after the results.", "structure": {"cell": {"a": 15.751, "b": 8.857, "c": 4.386, "beta": 93.48}, "sites": [["Cu", "2a", 0, 0, 0], ["Cu", "4i", 0.332, 0, 0.5009], ["Ni", "4g", 0, 0.3418, 0], ["Ni", "8j", 0.1675, 0.1715, 0.9938], ["F", "4i", 0.109, 0, 0.2131], ["F", "4i", 0.2116, 0, 0.7583], ["F", "4i", 0.4488, 0, 0.2416], ["F", "8j", 0.0543, 0.1783, 0.7718], ["F", "8j", 0.1173, 0.3389, 0.2455], ["F", "8j", 0.2214, 0.3382, 0.7551]], "relaxed_in": "r²SCAN+U (U = 2.4 eV on Ni)", "starting_structure": "a calculated one from the Alexandria database"}, "values": {"band_gap_eV": 4.01, "gap_type": "indirect", "valence_top_at": "Γ", "conduction_bottom_at": "zone-boundary point k = (1, 0, −0.5)", "least_direct_gap_eV": 4.09, "least_direct_gap_at": "zone-boundary point k = (0, 0, 0.5)", "sizes_of_the_largest_moments_within_atomic_spheres_μB": {"Ni": 1.75, "Cu": 0.84}}, "ground_state": {"method": "r²SCAN+U", "program": "dft", "energy_above_hull_meV_per_atom": 75, "band_gap_eV": 0.9, "magnetic_order": "ferrimagnetic", "kind_of_order_is_decided_in_this_method": false}, "notes_on_the_results": {"notes": ["Both edges belong to the majority spin.", "The remaining notes are on the crystal's structure and ground state.", "The crystal's relaxation began in space group P-3m1 with 27 atoms in the primitive cell, and didn't keep that symmetry.", "Another structure of this formula, one from Alexandria in space group P4_2/mnm, lies 54 meV per atom below the crystal.", "The magnetic order is undecided, since the lowest states are too close to rank with confidence.", "The gap depends on the order: in r²SCAN+U and on the same k-points, another state, with opposed spins and no net moment, has a gap that is 0.09 eV wider."]}, "run_times": {"this_property": ["HSE06 single point with band energies (27 atoms, 30 k-points, bands at 5 k-points, spin-polarised): 4.0 min on 16 vCPUs (Intel Xeon)."]}}